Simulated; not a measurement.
{"formula": "CsNiF3", "space_group": "R-3m", "property": "lattice thermal conductivity", "of": {"temperature_K": 600}, "method": {"name": "the phonons' Boltzmann equation with three-phonon, four-phonon and isotope scattering but none by spins, and wave-like tunnelling between branches, on forces from r²SCAN+U", "program": "The DFT code, phono3py 4.13 and FourPhonon 1.3, with our own scripts for the force constants", "known_error": "In our tests near 300 K, some in PBEsol, crystals that were too anharmonic for this method or had imaginary modes came out at 0.3 to 4 times the measured value."}, "notes": ["The crystal is taken as perfectly ordered, and any mixing of its elements on one kind of site, as in a solid solution, would usually lower the conductivity, and greatly if their masses differ widely.", "The forces are those of the antiferromagnetic state that was calculated, at 0 K. Heat that the spins carry is left out, and so is their scattering of phonons. That scattering would lower the lattice's part, above all where the spins are disordered. In our test at 300 K, MnF₂, MnO and MnTe, and NiO and Fe₂O₃ with a U, came out at 0.7 to 1.4 times their measured conductivities, but Cr₂O₃ at 3.4 times.", "An element's sites are numbered in the order in which the structure lists them.", "Wavevectors q are in the reciprocal axes of the conventional cell.", "The remaining notes are on the crystal's structure and ground state.", "In our tests on five chlorides and bromides, the gap in r²SCAN with a U was up to 1.5 eV too narrow. We have tested no fluoride, whose gap may be several eV too narrow.", "r²SCAN+U can choose the wrong magnetic order, or give one to a crystal that really has none."], "caution": "Some of these results are doubtful; see the notes after them.", "values": {"conductivity_W_per_m_K": null}, "structure": {"cell": {"a": 6.149, "c": 22.292}, "sites": [["Cs", "3a", 0, 0, 0], ["Cs", "6c", 0, 0, 0.2147], ["Ni", "3b", 0, 0, 0.5], ["Ni", "6c", 0, 0, 0.3793], ["F", "9e", 0.5, 0, 0], ["F", "18h", 0.1421, 0.8579, 0.5595]], "relaxed_in": "r²SCAN+U (U = 2.4 eV on Ni)", "starting_structure": "a calculated one from the Materials Project"}, "ground_state": {"method": "r²SCAN+U", "program": "dft", "energy_above_hull_meV_per_atom": 0, "magnetic_order": "antiferromagnetic"}, "notes_on_the_results": {"notes": ["The conductivity isn't settled, since in displacements as large as thermal motion's at 600 K the cubic forces are 36.7% of the harmonic ones, and we trust force constants of the lattice at rest only up to 30%. Its phonons' widths are on average 6.9% of their frequencies. The fitted force constants give no imaginary phonon.", "The solution itself came to 1.18 W/(m K), as a mean over directions. That and the figures below may be far off, and count as no values. In our tests, crystals that were too anharmonic mostly came out at 0.4 to 0.9 times their measured conductivities, but CuI at 4 times. The force constants were fitted to the forces in 44 randomly displaced supercells, with Born charges found by perturbation theory with PBEsol+U, on the crystal as relaxed in that, with a U of 6.2 eV on Ni.", "By direction, the solution came to 1.06 W/(m K) in the plane of a and b, and 1.44 along c.", "The heat capacity is 2.48 MJ/(m³ K). In displacements as large as classical thermal motion's, the cubic forces are 37% of the harmonic ones. The strongest bonds set that figure, which says little of a loosely held atom. Over all the modes, most of which carry little heat, the phonons' widths are on average 6.9% of their frequencies. Four-phonon collisions make 16% of the scattering of those that carry the heat.", "Half of the heat is carried by phonons below 40 cm⁻¹, and nine tenths below 164, in a spectrum that reaches 462 and whose widest gap runs from 305 to 328. Half is carried by free paths of over 10 nm, in modes that hold 0.80% of the heat capacity. Half is carried by phonons that are faster than 2.0 km/s, and half by those that live longer than 5.1 ps. These medians follow whichever modes still carry the heat, so more scattering can raise them.", "By frequency, in steps of 25 cm⁻¹ from zero, the shares of the heat are 20, 42, 17, 4, 3, 2, 2, 2, 1 and 1%, with 5% above 250. By branch, counted from the lowest at each wavevector, the first 6 carry 23, 25, 26, 1, 3 and 2%, and the other 39 together 20%.", "These are the 8 modes with the largest shares of the heat on this mesh of 441 wavevectors, each with its number of equivalent wavevectors, its frequency, speed and lifetime, and their joint share: branch 3 at q = (1/7, 0, 0), ×6, 35 cm⁻¹, 3.7 km/s, 8.8 ps, 7.1%; branch 3 at q = (1/7, 0, 1/3), ×6, 40 cm⁻¹, 3.6 km/s, 6.7 ps, 4.2%; branch 3 at q = (0, 1/7, 1/3), ×6, 39 cm⁻¹, 3.6 km/s, 6.5 ps, 4.0%; branch 1 at q = (1/7, 0, 0), ×6, 19 cm⁻¹, 2.1 km/s, 13 ps, 3.2%; branch 3 at q = (0, 0, 1/3), ×2, 23 cm⁻¹, 4.4 km/s, 16 ps, 3.0%; branch 2 at q = (0, 1/7, 1/3), ×6, 24 cm⁻¹, 2.2 km/s, 12 ps, 2.7%; branch 2 at q = (1/7, 0, 0), ×6, 19 cm⁻¹, 2.1 km/s, 9.6 ps, 2.4%; branch 2 at q = (1/7, 0, 1/3), ×6, 24 cm⁻¹, 2.2 km/s, 9.4 ps, 2.2%. The modes nearest Γ also stand for the longer waves that the mesh misses, so their shares, and those of the lowest frequencies, depend on the mesh. The four-phonon rates are sampled at random, so the lifetime and share of a mode that is scattered mostly that way can be far off.", "It would be 15% higher without four-phonon scattering, the same with one isotope of each element, and the same by relaxation times, which treat every collision as resisting the flow. Tunnelling between modes gives 29% of it, or 0.35 W/(m K), which is left out of the shares of the heat above. Our own correction for the longest sound waves, which phono3py's mesh samples poorly, gives 10% of the conductivity. In grains of 100 nm, whose walls scatter every phonon, it is 1.07 W/(m K), or 91% as much. That includes 0.35 W/(m K) of tunnelling, which was calculated again with the walls' scattering added to the modes' widths. Of the heat in those grains, tunnelling aside, half is carried below 42 cm⁻¹ and nine tenths below 175, and the lowest three branches carry 70%. With tunnelling, the conductivity within such a grain is 0.95 W/(m K) along a, 0.95 along b and 1.32 along c. Tunnelling isn't calculated again for the mean values without four-phonon scattering and with one isotope of each element, but is held at 0.35 W/(m K).", "By the fitted force constants, the lowest optical mode at Γ is 67 cm⁻¹, moving the atoms mostly along c, with 91% of its kinetic energy on Cs (82% on Cs1); and the lowest mode of the waves that double the cell, at q = (0, 0, 3/2), is 42 cm⁻¹, moving the atoms mostly perpendicular to c, with 55% of its kinetic energy on Cs (41% on Cs1 and 13% on Cs2), 24% on F (16% on F1) and 21% on Ni (21% on Ni2). A mode can be low because its atoms are heavy, so these shares needn't show which atom is held most loosely.", "At 600 K its phonons are strongly damped. Heat then also shifts their frequencies, which is left out, and can change the value by a third or more.", "A separate calculation of its harmonic spectrum, by frozen waves, found no imaginary mode at its own wavevectors."]}, "run_times": {"this_property": ["Drawing of randomly displaced supercells: 2 s on 4 vCPUs (AMD EPYC).", "r²SCAN+U single point, 48 runs (spin-polarised): from 21 s (90 atoms, 2 k-points) to 2.6 min (150 atoms, 6 k-points) on 16 vCPUs (AMD EPYC), summing to 39 min.", "PBEsol+U single point (30 atoms, 25 k-points, spin-polarised): 19 s on 4 vCPUs (AMD EPYC).", "PBEsol+U single point (30 atoms, 100 k-points, spin-polarised): 11 s on 16 vCPUs (AMD EPYC).", "PBEsol+U relaxation (30 atoms, 25 k-points, spin-polarised, 5 steps): 13 s on 16 vCPUs (AMD EPYC).", "PBEsol+U single point with band energies, 2 runs (30 atoms, 100 k-points, spin-polarised): 31 s (bands at 43 k-points) and 60 s (bands at 34 k-points) on 16 vCPUs (AMD EPYC).", "PBEsol+U DFPT permittivity and Born charges with their ground state (30 atoms, 25 k-points, further k-points of its own for the field's response, spin-polarised): 47 s on 16 vCPUs (AMD EPYC).", "phono3py and FourPhonon, phonon Boltzmann transport with three-phonon scattering and randomly sampled four-phonon processes, after a fit of force constants to given forces (15 atoms, 441 three-phonon q-points): 2.5 min on 16 vCPUs (AMD EPYC).", "Together these used 12 vCPU-hours."]}}